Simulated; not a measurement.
{"formula": "MgAu5Ge", "space_group": "P4/mmm", "property": "Mössbauer parameters", "of": {"nucleus": "197Au"}, "method": {"name": "r²SCAN", "program": "dft", "known_error": "Those of linear gold(I) were 11 to 38% too small, and those of square-planar gold(III) up to 1.9 mm/s off, most of all where the measured one is near zero."}, "notes": ["Spin–orbit coupling is left out, which can move the gradients at and beside Au. In our tests it moved some heavy elements' by next to nothing, and Bi's in Bi₂Se₃ by over half."], "structure": {"cell": {"a": 4.216, "c": 7.163}, "sites": [["Mg", "1a", 0, 0, 0], ["Au", "1c", 0.5, 0.5, 0], ["Au", "4i", 0, 0.5, 0.2753], ["Ge", "1d", 0.5, 0.5, 0.5]], "relaxed_in": "r²SCAN", "starting_structure": "a calculated one, made by putting other elements into a structure from the Materials Project or the Crystallography Open Database and relaxing it with the learned potential PET-OMat"}, "values": {"sites": {"Au1": {"isomer_shift_mm_per_s": null, "quadrupole_splitting_mm_per_s": -0.34, "Vzz_1e21_V_per_m2": -3.16, "asymmetry": 0, "Vzz_axis": "along c"}, "Au2": {"isomer_shift_mm_per_s": null, "quadrupole_splitting_mm_per_s": -0.87, "Vzz_1e21_V_per_m2": -8.16, "asymmetry": 0.04, "Vzz_axis": "at right angles to c"}}}, "ground_state": {"method": "r²SCAN", "program": "dft", "energy_above_hull_meV_per_atom": 62, "magnetic_order": "none"}, "notes_on_the_results": {"notes": ["The parameters are for atoms at rest. Velocities are for the γ ray of 77.3 keV. The splitting has the sign of eQVzz, for the ground level's tabulated quadrupole moment Q of +547 mb (Stone, IAEA, INDC(NDS)-0833, 2021). A site's number counts its element's sites in the structure's order.", "At Au1 the isomer shift comes out as +0.71 mm/s.", "At Au2 the isomer shift comes out as +1.79 mm/s.", "By Löwdin's projections in the DFT code, Au1's d orbitals hold 9.76 electrons, and dxy + dx²−y² − (dxz + dyz)/2 − dz² is +0.03, with z along the axis of Vzz; Au2's d orbitals hold 9.72 electrons, and dxy + dx²−y² − (dxz + dyz)/2 − dz² is +0.07, with z along the axis of Vzz. These counts move charge from anions to cations, so they compare only between sites with like neighbours, and to about 0.03 electron. A positive imbalance makes Vzz more positive, but uneven p orbitals, which aren't counted, often outweigh it.", "The isomer shift is against a source in Pt, from the density at the nucleus by a straight line that is fitted to the measured shifts of 12 sites. It misses those by nearly a fifth of their range, so the shift isn't given as a value."]}, "run_times": {"this_property": ["r²SCAN single point with electric field gradients (7 atoms, 3,150 k-points): 5.2 min on 4 vCPUs (Intel Xeon).", "r²SCAN single point with electric field gradients on a coarser k-mesh as a check (7 atoms, 1,452 k-points): 42 s on 4 vCPUs (Intel Xeon).", "r²SCAN single point (7 atoms, 720 k-points): 26 s on 4 vCPUs (AMD EPYC).", "Together these used 25 vCPU-minutes."]}}